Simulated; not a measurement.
{"formula": "K2HfBr2Cl4", "space_group": "C2/m", "property": "relaxed structure and formation energy", "method": {"name": "r²SCAN+rVV10", "program": "dft"}, "notes": ["A learned potential took the relaxation's first steps, and DFT finished it. No distortion of lower symmetry was looked for, except any that an order of spins or orbitals brings, so the crystal may be unstable against one.", "The values with spin–orbit coupling rest on a further run, with no atom moved. All the others leave it out.", "The hull is built from a list of measured and predicted phases of these elements, in the same method. Most of those were relaxed by a learned potential and then loosely by DFT, which in a few left the potential's cell as it was.", "In our tests the cohesive energies of 22 transition metals missed by 0.4 eV per atom on average, and a compound carries its elements' errors in proportion.", "The formation energy is relative to bcc K, hcp Hf, solid Br₂ and Cl₂ molecules.", "Our list of phases has no other structure of this formula, so none was compared.", "The gap of a halide in r²SCAN+rVV10 is typically 25 to 35% too narrow, by our tests.", "With spin–orbit coupling a gap in r²SCAN+rVV10 is usually too narrow, so it needn't be nearer the real one than the gap without."], "structure": {"cell": {"a": 12.504, "b": 7.031, "c": 7.184, "beta": 124.89}, "sites": [["K", "4i", 0.2472, 0, 0.7728], ["Hf", "2a", 0, 0, 0], ["Br", "4i", 0.2503, 0, 0.3182], ["Cl", "8j", 0.0339, 0.2445, 0.7965]], "relaxed_in": "r²SCAN+rVV10", "before_relaxation": {"source": "a calculated one, made by putting other elements into a structure from the Materials Project or the Crystallography Open Database and relaxing it with the learned potential PET-OMat", "space_group": "C2/m", "cell": {"a": 12.867, "b": 7.346, "c": 7.504, "beta": 124.4}, "sites": [["K", "4i", 0.2501, 0, 0.7795], ["Hf", "2a", 0, 0, 0], ["Br", "4i", 0.2395, 0, 0.3234], ["Cl", "8j", 0.0446, 0.2358, 0.8194]]}}, "values": {"formation_energy_eV_per_atom": -2.152, "energy_above_hull_meV_per_atom": 6, "cohesive_energy_eV_per_atom": 4.01, "band_gap_eV": 4.2, "gap_is_direct": false, "least_direct_gap_eV": 4.22, "density_g_per_cm3": 3.58, "volume_Å3_per_atom": 28.78, "magnetic_order": "none", "formation_energy_with_spin_orbit_eV_per_atom": -2.15, "band_gap_with_spin_orbit_eV": 4.03, "least_direct_gap_with_spin_orbit_eV": 4.04, "dimensions_of_bonding": 3, "is_polar": false, "nearest_neighbours_Å": {"Hf–Cl": 2.45, "Hf–Br": 2.62, "K–Cl": 3.26}, "neighbours": {"K": "8 Cl (4 at 3.26, 2 at 3.93 and 2 at 3.95 Å) and 4 Br (1 at 3.29, 2 at 3.58 and 1 at 3.90 Å) [distorted KCl₈Br₄ cuboctahedron]", "Hf": "4 Cl at 2.45 Å and 2 Br at 2.62 Å [HfCl₄Br₂ octahedron]", "Br": "1 Hf at 2.62 Å and 4 K (1 at 3.29, 2 at 3.58 and 1 at 3.90 Å)", "Cl": "1 Hf at 2.45 Å and 4 K (2 at 3.26, 1 at 3.93 and 1 at 3.95 Å)"}, "lowest_mixture_of_other_formulas": [{"formula": "K2HfCl6", "space_group": "P2_1/c", "share_of_atoms": 0.667, "formation_energy_eV_per_atom": -2.324, "structure_is_from": "Alexandria"}, {"formula": "K2HfBr6", "space_group": "P2_1/c", "share_of_atoms": 0.333, "formation_energy_eV_per_atom": -1.826, "structure_is_from": "Alexandria"}], "energy_above_that_mixture_meV_per_atom": 6}, "notes_on_the_results": {"notes": ["No moments survive from a start with parallel spins.", "The band gap is indirect, from a point near k = (0.1, 0, −0.16) to Γ. At their nearest, the two edges' k-points lie 0.14 Å⁻¹ apart. The least direct gap lies at a point near k = (0.04, 0, −0.09). Here k is in the reciprocal axes of the conventional cell."], "on_the_method": {"known_error": "On compounds with a large volume per atom in our tests, it missed measured formation enthalpies by 0.06 eV per atom and volumes by 1.7% on average. Its competing phases and elements may have used any of our builds. Put on one zero, their energies agreed within 0.13 meV per atom in nine of ten, but about one magnetic run in fifty ended in another state."}}, "run_times": {"relaxation_and_ground_state": ["The learned potential PET-MAD, first guess at the structure, which DFT may not use (9 atoms): 12 s on 4 vCPUs (Intel Xeon).", "r²SCAN+rVV10 single point, 3 runs (9 atoms): from 8 s (3×3×3 k-mesh) to 29 s (36 k-points, spin-polarised) on 4 vCPUs (Intel Xeon), summing to 57 s.", "r²SCAN+rVV10 relaxation (9 atoms, 36 k-points, 7 steps): 18 s on 16 vCPUs (Intel Xeon).", "r²SCAN+rVV10 single point with band energies (9 atoms, 48 k-points, bands at 89 k-points): 9 s on 16 vCPUs (Intel Xeon).", "r²SCAN+rVV10 single point with band energies, 2 runs (9 atoms, 48 k-points): 11 s (bands at 10 k-points) and 15 s (bands at 39 k-points) on 4 vCPUs (Intel Xeon).", "r²SCAN+rVV10+SOC single point with band energies, 2 runs (9 atoms, 3×3×3 k-mesh): 8 s (bands at 13 k-points) and 15 s (with a search for the band edges over many further k-points) on 16 vCPUs (Intel Xeon).", "Together these used 20 vCPU-minutes."]}}